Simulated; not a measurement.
{"formula": "Ba5Bi3O11", "space_group": "Amm2", "property": "electric field gradients and quadrupole couplings", "method": {"name": "r²SCAN", "program": "dft", "known_error": "In our tests on 74 crystals, none a known magnet or with a U, 83 quadrupole couplings lay typically 10% from the measured ones, but small ones can be far off, and in four salts with nearly degenerate d orbitals Fe's Mössbauer splittings were mostly 1.6 to 3 times too large."}, "notes": ["The gradients are for atoms at rest. Vzz is the tensor's principal value of largest size. A coupling is the size of eQVzz/h, for the isotope's tabulated quadrupole moment Q (Stone, IAEA, INDC(NDS)-0833, 2021, and for Bi arXiv:2503.19488). A site's number counts its element's sites in the structure's order. The gradients are calculated with harder PAW data than usual, which can change the gradients at elements other than Bi by about a tenth.", "Spin–orbit coupling is left out, which can move the gradients at and beside Bi. In our tests it moved some heavy elements' by next to nothing, and Bi's in Bi₂Se₃ by over half.", "The gradients are those of the magnetic state, whose order, uneven filling of the orbitals or slight distortion can give a site a gradient or an asymmetry that the structure's symmetry forbids. Where it makes a site's atoms differ, the largest is given. An NQR line leaves out the hyperfine field of that order, which would split it.", "The remaining notes are on the crystal's structure and ground state.", "Without a U, r²SCAN can turn an insulating oxide or halide with moments into a metal.", "r²SCAN can give a metal moments that are too large, or that the real one lacks, and can choose the wrong order."], "caution": "The crystal's structure or ground state is in some doubt; see the notes after the results.", "structure": {"cell": {"a": 9.127, "b": 8.747, "c": 8.791}, "sites": [["Ba", "2a", 0, 0, 0], ["Ba", "8f", 0.2741, 0.2527, 0.2702], ["Bi", "2a", 0, 0, 0.4893], ["Bi", "2b", 0.5, 0, 0.0188], ["Bi", "2b", 0.5, 0, 0.5112], ["O", "2a", 0, 0, 0.7257], ["O", "2b", 0.5, 0, 0.2585], ["O", "2b", 0.5, 0, 0.7769], ["O", "4c", 0.25, 0, 0.4856], ["O", "4c", 0.2698, 0, 0.0279], ["O", "4d", 0, 0.2136, 0.3656], ["O", "4e", 0.5, 0.2415, 0.0106]], "relaxed_in": "r²SCAN", "starting_structure": "a calculated one from the Alexandria database"}, "values": {"sites": {"Ba1": {"Vzz_1e21_V_per_m2": -17.4, "asymmetry": 0.05, "isotope": "137Ba", "quadrupole_coupling_size_MHz": 99.2, "highest_NQR_line_MHz": 49.6}, "Ba2": {"Vzz_1e21_V_per_m2": -9.97, "asymmetry": 0.52, "isotope": "137Ba", "quadrupole_coupling_size_MHz": 56.9, "highest_NQR_line_MHz": 29.7}, "Bi1": {"Vzz_1e21_V_per_m2": 25.1, "asymmetry": 0.61, "Vzz_axis": "along a (towards a neighbouring O)", "isotope": "209Bi", "quadrupole_coupling_size_MHz": 256, "highest_NQR_line_MHz": 41.3}, "Bi2": {"Vzz_1e21_V_per_m2": -13.7, "asymmetry": 0.05, "Vzz_axis": "along a (towards a neighbouring O)", "isotope": "209Bi", "quadrupole_coupling_size_MHz": 140, "highest_NQR_line_MHz": 23.3}, "Bi3": {"Vzz_1e21_V_per_m2": -17.0, "asymmetry": 0.12, "Vzz_axis": "along a (towards a neighbouring O)", "isotope": "209Bi", "quadrupole_coupling_size_MHz": 174, "highest_NQR_line_MHz": 28.9}, "O1": {"Vzz_1e21_V_per_m2": 7.17, "asymmetry": 0.26, "isotope": "17O", "quadrupole_coupling_size_MHz": 4.44, "highest_NQR_line_MHz": 1.31}, "O2": {"Vzz_1e21_V_per_m2": 10.1, "asymmetry": 0.25, "isotope": "17O", "quadrupole_coupling_size_MHz": 6.23, "highest_NQR_line_MHz": 1.85}, "O3": {"Vzz_1e21_V_per_m2": 9.64, "asymmetry": 0.1, "isotope": "17O", "quadrupole_coupling_size_MHz": 5.96, "highest_NQR_line_MHz": 1.79}, "O4": {"Vzz_1e21_V_per_m2": 7.69, "asymmetry": 0.04, "isotope": "17O", "quadrupole_coupling_size_MHz": 4.76, "highest_NQR_line_MHz": 1.43}, "O5": {"Vzz_1e21_V_per_m2": 7.29, "asymmetry": 0.08, "isotope": "17O", "quadrupole_coupling_size_MHz": 4.51, "highest_NQR_line_MHz": 1.35}, "O6": {"Vzz_1e21_V_per_m2": 5.88, "asymmetry": 0.73, "isotope": "17O", "quadrupole_coupling_size_MHz": 3.64, "highest_NQR_line_MHz": 1.01}, "O7": {"Vzz_1e21_V_per_m2": 9.64, "asymmetry": 0.05, "isotope": "17O", "quadrupole_coupling_size_MHz": 5.97, "highest_NQR_line_MHz": 1.79}}}, "ground_state": {"method": "r²SCAN", "program": "dft", "energy_above_hull_meV_per_atom": 75, "magnetic_order": "antiferromagnetic"}, "notes_on_the_results": {"notes": ["By Löwdin's projections, Bi1's p orbital along the axis of Vzz holds 0.57 electrons, and the two across it 0.59 each on average; Bi2's p orbital along the axis of Vzz holds 0.59 electrons, and the two across it 0.57 each on average; Bi3's p orbital along the axis of Vzz holds 0.57 electrons, and the two across it 0.53 each on average. These counts move charge from anions to cations, so they compare only between sites with like neighbours, and to about 0.03 electron. In our tests an imbalance of under 0.2 electron followed the gradient poorly.", "At Ba1, Ba2, O1, O2, O3, O4, O5, O6 and O7, a coarser mesh of k-points may change the gradient by up to a quarter, or by 0.04 × 10²¹ V/m² where it is small.", "The remaining notes are on the crystal's structure and ground state.", "By the formula's charges, its Bi has a partly filled s shell, so in the real crystal those ions may split into two valences, and have no moments. In our tests the lowest forms of BaBiO₃, SrBiO₃ and BiO₂ had two Bi sites and no moments."]}, "run_times": {"this_property": ["r²SCAN single point with electric field gradients, 2 runs (38 atoms, spin-polarised, 800 eV cutoff): 2.6 min (75 k-points) and 5.4 min (147 k-points) on 16 vCPUs (AMD EPYC).", "r²SCAN single point (38 atoms, 128 k-points, spin-polarised): 2.3 min on 16 vCPUs (AMD EPYC).", "Together these used 2.7 vCPU-hours."]}}